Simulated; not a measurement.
{"material": "amorphous SiO₂/largely crystalline HfO₂ with an oxide layer of 50% Sc and 50% V", "family": "dipole layers between amorphous silica and largely crystalline hafnia", "design": {"dopant": "Sc", "codopant": "V", "share": 50}, "added_cations_1e14_per_cm2": {"Sc": 3.63, "V": 3.63}, "method": "Learned potentials made this structure. NEP89 quenched the two films, and PET-MAD relaxed them, and then, with every mass set to 25 u, melted the middle of the stack at 5000 K, held it at 3200 K for 4.5 ps, cooled it to 1400 K in 9 ps and then to 100 K, and relaxed it. r²SCAN at 500 eV (PAW, Γ point, dipole correction) then relaxed it for up to 12 steps, towards 0.12 eV/Å. Atoms tagged 0 stayed where the potentials put them, and those tagged 2 moved as one body. The undoped stacks' and crystalline oxides' values were calculated beforehand in the DFT code, with the same PAW files. A threshold shift is the vacuum step of a blank, which is the same stack with a layer of HfO₂, less this stack's.", "check_against_measurements": "This method missed its check: for six elements, differences between mean shifts were 0.32 V off, where 0.25 was allowed and predicting no change gives 0.44. That supports a large change's direction, and not its size. The other quantities are unchecked. Measured with Sc alone, in other stacks: −0.05 V for a whole film of its oxide, with fixed charge taken out (Adachi et al., ECS Transactions 11(4), 157, 2007). No measured shift was compared for V.", "limits": "There is no silicon channel, gate metal or fixed charge, and the layer was put at the interface by hand. The potentials have no explicit long-range electrostatics. PET-MAD's energies favour large dipoles more than r²SCAN's do, so it probably exaggerates differences between layers. The slab's free faces can set its gap. The melt's height is fixed by an assumed volume for each oxide, which the added thickness mostly repeats.", "note": "This is one small glass. Its step scatters from glass to glass by 0.6 to 1.2 V, depending on the layer, so only the mean of many is a prediction. A state's shares are as the DFT code divides it among the atoms, and another division would give other shares.", "zero_of_the_shifts": "The blank only adds HfO₂ to HfO₂, which should shift nothing, yet its vacuum step lies 0.26 ± 0.05 V from that of the stack with no layer, for an unknown cause. So the zero of these shifts is unsure by about that much, and those from the blank were mostly more negative than the measured ones. This layer's mean shift is negative from the blank and positive from the stack with no layer, so the calculation doesn't show which way it moves a threshold.", "threshold_shift_of_all_cells_V": {"mean": -0.174, "standard_error": 0.071, "cells": 126, "mean_from_the_stack_with_no_layer": 0.092}, "r2SCAN": {"vacuum_step_hafnia_less_silica_eV": -0.859, "slab_gap_eV": 2.007, "highest_filled_state_shares": {"Si": 0.0, "O": 0.94, "Hf": 0.05, "Sc": 0.0, "V": 0.0}, "lowest_empty_state_shares": {"Si": 0.03, "O": 0.28, "Hf": 0.01, "Sc": 0.0, "V": 0.69}, "threshold_shift_V": -1.163, "largest_force_left_eV_per_angstrom": 0.088, "dopants": {"Sc": {"effective_coordination_number": 4.96, "oxygen_bond_angstrom": 2.075, "share_of_its_oxygens_on_Si": 0.3, "share_of_its_oxygens_on_Hf": 0.7}, "V": {"effective_coordination_number": 4.21, "oxygen_bond_angstrom": 1.739, "share_of_its_oxygens_on_Si": 0.28, "share_of_its_oxygens_on_Hf": 0.56}}, "Si_O_Si_bridges": 42, "oxygens_on_one_Si": 12, "O_O_bonds": 0}, "structure_from_the_learned_potentials": {"cell_angstrom": [10.5, 10.5, 29.0], "elements": "Si O Si O Si O Si Si O O O Si O Si O O O Si O O O O Si O Si O O O O Si O O O O O O Si Si Si Si Si O O O O O Si O O O O O O O O O Si O O O Si Si O O O Si O Si O O Si Si O O Hf Hf O O Hf O Hf O O O O Hf Hf O Hf O Hf O O Hf O O O O O Hf O Hf O O O O Hf O O O O Hf O O Hf O O Hf Hf O O Hf O Hf Hf O Hf O O O Hf O O O Hf O O O O O O Hf Hf O O O O O O O O Sc O V Sc O O V O O O O V O O Sc Sc V", "tags": "010100001111110111111101100110010010111010000111100000100001010011010010121221122121122112221112211121211111221211112211122212121221221222121222111111111111111111111111", "positions_angstrom": [[3.743, 9.258, 7.112], [0.996, 0.786, 15.372], [0.996, 9.025, 6.271], [5.122, 2.918, 11.032], [5.669, 6.847, 7.278], [3.729, 0.395, 7.326], [1.188, 6.043, 5.951], [9.689, 3.949, 5.72], [8.181, 10.457, 18.973], [1.609, 2.434, 10.649], [8.214, 7.641, 13.422], [8.718, 1.64, 9.094], [1.372, 7.566, 10.145], [1.853, 4.035, 10.363], [6.398, 7.084, 8.704], [10.385, 8.443, 20.416], [3.149, 2.619, 12.941], [8.749, 7.241, 11.851], [0.52, 4.453, 9.539], [9.156, 1.166, 10.622], [9.888, 6.283, 14.921], [9.229, 3.705, 15.088], [3.985, 4.706, 6.073], [9.209, 1.692, 16.541], [5.068, 5.403, 15.027], [5.349, 4.508, 5.147], [6.988, 3.467, 6.981], [9.72, 3.738, 12.001], [3.56, 0.792, 11.19], [10.188, 5.199, 8.386], [9.614, 4.097, 7.347], [8.471, 3.184, 9.701], [8.946, 6.193, 8.67], [3.477, 3.138, 6.311], [1.805, 5.176, 11.553], [4.702, 2.614, 8.393], [1.09, 10.364, 14.022], [8.816, 9.215, 13.164], [4.887, 3.692, 9.612], [4.295, 1.884, 7.008], [4.289, 1.959, 12.046], [2.595, 9.152, 5.963], [4.532, 5.652, 7.323], [8.241, 4.316, 5.015], [0.747, 9.041, 7.882], [3.346, 4.294, 9.724], [1.32, 6.749, 11.561], [10.198, 6.508, 11.987], [2.078, 7.53, 12.718], [8.18, 1.117, 5.976], [0.695, 7.567, 5.604], [9.844, 1.242, 7.986], [0.072, 10.287, 5.783], [0.232, 5.026, 5.134], [1.548, 10.226, 10.044], [2.716, 5.594, 5.548], [6.854, 4.629, 5.829], [5.634, 1.477, 6.196], [7.288, 1.22, 8.387], [6.216, 4.714, 9.499], [9.772, 1.103, 6.334], [8.824, 2.699, 11.249], [5.046, 8.304, 6.776], [3.22, 8.6, 8.505], [7.706, 6.411, 10.959], [7.349, 5.965, 9.415], [6.85, 6.189, 6.339], [1.728, 8.856, 9.184], [0.929, 5.877, 7.562], [10.278, 2.436, 5.536], [1.942, 0.883, 11.115], [7.044, 1.832, 6.891], [8.328, 3.056, 18.435], [3.164, 3.097, 21.972], [0.361, 2.769, 15.978], [1.916, 6.589, 23.559], [6.019, 4.843, 23.983], [9.235, 7.842, 16.73], [1.38, 10.053, 20.136], [0.769, 4.84, 23.985], [1.916, 3.091, 23.559], [5.326, 1.066, 20.133], [8.414, 3.09, 21.973], [5.608, 9.664, 18.147], [10.446, 6.713, 18.526], [9.827, 8.339, 22.455], [7.166, 3.092, 23.559], [10.195, 9.494, 13.908], [1.533, 2.897, 20.031], [0.771, 8.34, 23.979], [4.578, 8.343, 22.454], [5.693, 10.093, 22.169], [8.302, 5.292, 17.081], [2.85, 7.344, 14.578], [6.649, 5.104, 15.248], [0.771, 1.342, 23.982], [8.413, 6.594, 21.972], [10.463, 1.387, 20.37], [2.382, 8.48, 19.636], [4.352, 1.741, 18.509], [3.212, 4.845, 23.931], [4.316, 4.978, 18.342], [0.442, 6.588, 22.169], [5.342, 1.137, 13.006], [6.846, 2.104, 15.027], [5.584, 3.194, 17.607], [6.484, 9.853, 20.017], [5.291, 8.312, 20.511], [0.444, 3.092, 22.169], [3.162, 10.091, 21.971], [7.641, 8.123, 19.581], [9.828, 4.839, 22.456], [5.074, 5.062, 20.268], [2.653, 5.856, 18.883], [9.511, 4.741, 18.695], [2.549, 1.147, 19.846], [8.463, 1.345, 23.931], [1.914, 10.09, 23.556], [6.542, 6.526, 20.172], [0.414, 4.745, 20.296], [2.092, 5.398, 14.357], [9.828, 1.342, 22.455], [6.02, 1.341, 23.984], [7.164, 6.592, 23.558], [9.458, 1.345, 18.488], [3.213, 8.342, 23.929], [1.41, 6.774, 19.999], [3.212, 1.343, 23.924], [4.698, 6.753, 14.182], [8.46, 4.843, 23.927], [4.578, 4.843, 22.456], [5.55, 6.772, 18.32], [8.463, 8.342, 23.931], [8.412, 10.093, 21.974], [7.588, 3.454, 16.517], [5.692, 3.092, 22.17], [3.163, 6.592, 21.972], [6.021, 8.344, 23.982], [2.288, 9.389, 14.552], [0.44, 10.09, 22.169], [3.82, 8.417, 16.453], [4.58, 1.342, 22.453], [7.166, 10.092, 23.56], [5.692, 6.594, 22.168], [3.227, 3.335, 18.959], [0.984, 3.158, 14.059], [8.073, 5.346, 19.811], [0.515, 2.823, 18.267], [4.227, 5.577, 16.395], [0.418, 4.886, 16.838], [1.495, 7.498, 16.234], [10.327, 4.666, 13.628], [6.497, 8.074, 16.095], [5.312, 8.222, 17.269], [7.922, 6.711, 15.585], [0.446, 10.15, 18.261], [4.496, 4.116, 14.234], [2.744, 3.736, 14.384], [7.742, 10.331, 13.577], [2.564, 3.144, 15.926], [7.617, 2.39, 12.348], [8.978, 8.843, 11.556], [0.094, 6.584, 16.504], [3.353, 0.627, 17.266], [1.27, 0.531, 12.558], [2.113, 9.854, 16.671], [9.301, 8.577, 18.655], [6.935, 1.39, 13.552]]}, "structure_after_r2SCAN": {"cell_angstrom": [10.5, 10.5, 29.0], "elements": "Si O Si O Si O Si Si O O O Si O Si O O O Si O O O O Si O Si O O O O Si O O O O O O Si Si Si Si Si O O O O O Si O O O O O O O O O Si O O O Si Si O O O Si O Si O O Si Si O O Hf Hf O O Hf O Hf O O O O Hf Hf O Hf O Hf O O Hf O O O O O Hf O Hf O O O O Hf O O O O Hf O O Hf O O Hf Hf O O Hf O Hf Hf O Hf O O O Hf O O O Hf O O O O O O Hf Hf O O O O O O O O Sc O V Sc O O V O O O O V O O Sc Sc V", "tags": "010100001111110111111101100110010010111010000111100000100001010011010010121221122121122112221112211121211111221211112211122212121221221222121222111111111111111111111111", "positions_angstrom": [[3.743, 9.258, 7.112], [1.376, 0.822, 15.201], [0.996, 9.025, 6.271], [5.328, 2.856, 10.926], [5.669, 6.847, 7.278], [3.729, 0.395, 7.326], [1.188, 6.043, 5.951], [9.689, 3.949, 5.72], [8.72, 10.536, 18.737], [1.746, 2.425, 10.503], [8.439, 7.728, 13.339], [8.716, 1.624, 9.088], [1.388, 7.547, 10.072], [1.932, 4.038, 10.313], [6.398, 7.084, 8.704], [11.02, 8.535, 20.141], [3.383, 2.658, 12.768], [8.884, 7.278, 11.771], [0.582, 4.464, 9.507], [9.141, 1.128, 10.605], [10.275, 6.34, 14.688], [9.593, 3.721, 14.921], [3.985, 4.706, 6.073], [9.642, 1.71, 16.352], [5.511, 5.419, 14.73], [5.349, 4.508, 5.147], [6.988, 3.467, 6.981], [9.954, 3.604, 11.903], [3.722, 0.766, 11.078], [10.188, 5.199, 8.386], [9.614, 4.097, 7.347], [8.531, 3.182, 9.672], [8.946, 6.193, 8.67], [3.477, 3.138, 6.311], [1.867, 5.157, 11.529], [4.702, 2.614, 8.393], [1.383, 10.379, 13.874], [9.099, 9.271, 13.037], [4.97, 3.699, 9.587], [4.295, 1.884, 7.008], [4.501, 1.904, 11.936], [2.595, 9.152, 5.963], [4.532, 5.652, 7.323], [8.241, 4.316, 5.015], [0.747, 9.041, 7.882], [3.451, 4.333, 9.744], [1.421, 6.746, 11.488], [10.3, 6.479, 11.884], [2.254, 7.534, 12.576], [8.18, 1.117, 5.976], [0.695, 7.567, 5.604], [9.844, 1.242, 7.986], [0.072, 10.287, 5.783], [0.232, 5.026, 5.134], [1.626, 10.24, 9.987], [2.716, 5.594, 5.548], [6.854, 4.629, 5.829], [5.634, 1.477, 6.196], [7.288, 1.22, 8.387], [6.286, 4.724, 9.462], [9.772, 1.103, 6.334], [8.913, 2.682, 11.205], [5.046, 8.304, 6.776], [3.22, 8.6, 8.505], [7.772, 6.464, 10.944], [7.376, 5.993, 9.415], [6.85, 6.189, 6.339], [1.74, 8.857, 9.164], [0.929, 5.877, 7.562], [10.278, 2.436, 5.536], [2.104, 0.906, 11.002], [7.044, 1.832, 6.891], [8.86, 3.127, 18.243], [3.939, 3.172, 21.708], [0.783, 2.801, 15.771], [2.691, 6.664, 23.295], [6.794, 4.919, 23.718], [9.686, 7.877, 16.524], [1.991, 10.127, 19.841], [1.544, 4.915, 23.721], [2.691, 3.167, 23.294], [5.894, 1.152, 19.89], [9.189, 3.166, 21.709], [6.087, 9.786, 17.878], [10.973, 6.787, 18.271], [10.602, 8.414, 22.19], [7.941, 3.167, 23.295], [10.483, 9.505, 13.79], [2.102, 2.989, 19.73], [1.546, 8.415, 23.715], [5.353, 8.419, 22.19], [6.468, 10.168, 21.905], [8.706, 5.353, 16.898], [3.272, 7.405, 14.343], [7.098, 5.143, 14.964], [1.546, 1.417, 23.718], [9.188, 6.67, 21.708], [11.095, 1.448, 20.106], [2.944, 8.558, 19.233], [4.858, 1.751, 18.258], [3.987, 4.92, 23.667], [4.86, 5.021, 18.071], [1.217, 6.663, 21.905], [5.521, 1.092, 12.943], [7.127, 2.065, 14.981], [6.103, 3.248, 17.377], [7.032, 9.944, 19.731], [5.848, 8.398, 20.216], [1.219, 3.167, 21.904], [3.937, 10.166, 21.707], [8.198, 8.215, 19.3], [10.604, 4.915, 22.192], [5.666, 5.135, 19.976], [3.188, 5.881, 18.611], [9.989, 4.827, 18.482], [3.145, 1.227, 19.568], [9.238, 1.42, 23.666], [2.69, 10.165, 23.292], [7.061, 6.635, 19.853], [0.951, 4.815, 20.032], [2.603, 5.474, 14.235], [10.604, 1.417, 22.191], [6.795, 1.417, 23.72], [7.939, 6.668, 23.294], [9.992, 1.418, 18.28], [3.988, 8.417, 23.665], [1.976, 6.859, 19.691], [3.987, 1.419, 23.66], [5.1, 6.765, 13.889], [9.235, 4.918, 23.663], [5.353, 4.918, 22.191], [6.036, 6.882, 18.01], [9.238, 8.418, 23.667], [9.187, 10.168, 21.709], [8.026, 3.488, 16.351], [6.467, 3.167, 21.906], [3.938, 6.667, 21.708], [6.796, 8.42, 23.717], [2.65, 9.448, 14.3], [1.215, 10.166, 21.905], [4.277, 8.482, 16.165], [5.355, 1.417, 22.189], [7.941, 10.167, 23.296], [6.467, 6.669, 21.903], [3.775, 3.389, 18.654], [1.36, 3.29, 13.895], [8.59, 5.447, 19.598], [1.054, 2.879, 17.995], [4.731, 5.592, 16.134], [0.823, 4.946, 16.586], [1.928, 7.565, 15.981], [10.576, 4.663, 13.435], [6.946, 8.203, 15.822], [5.773, 8.339, 16.995], [8.331, 6.755, 15.424], [0.985, 10.237, 17.996], [4.92, 4.112, 13.963], [3.152, 3.811, 14.214], [8.055, 10.438, 13.388], [2.984, 3.183, 15.74], [7.703, 2.53, 12.326], [9.211, 8.853, 11.433], [0.536, 6.635, 16.248], [3.859, 0.682, 16.976], [1.433, 0.609, 12.442], [2.585, 9.921, 16.437], [9.869, 8.666, 18.411], [7.121, 1.416, 13.479]]}, "run_times": ["melt and quench of 2 cells with the learned potential PET-MAD, 64 runs (168 atoms): 1,994 to 5,073 s each on 4 vCPUs (AMD EPYC, Intel Xeon).", "r²SCAN relaxation, 128 runs (168 atoms): 128 to 999 s each on 16 vCPUs (AMD EPYC, Intel Xeon).", "HSE06 single point, 4 runs (168 atoms): 721 to 1,553 s each on 16 vCPUs (AMD EPYC, Intel Xeon)."]}